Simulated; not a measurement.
{"formula": "FeGa2Se4", "space_group": "I-4", "property": "altermagnetism and spin splitting", "method": {"name": "r²SCAN", "program": "dft", "known_error": "Its classing of a given order agreed with a second analysis for all 137 antiferromagnets in our tests, so it is as sure as the calculated order and structure."}, "notes": ["These values belong to the calculated collinear order, which may well not be the real one, and another order would have others.", "In the calculated order, spins are opposed in half of the Fe–Fe pairs at 5.65 Å and in half at 6.69 Å. The real crystal's pattern can be another.", "The remaining notes are on the crystal's structure and ground state.", "r²SCAN can choose the wrong magnetic order, or give one to a crystal that really has none."], "caution": "The crystal's structure or ground state is in some doubt; see the notes after the results.", "values": {"is_altermagnet": false, "largest_spin_moment_within_a_sphere_μB": 3.35}, "structure": {"cell": {"a": 5.649, "c": 10.729}, "sites": [["Fe", "2a", 0, 0, 0], ["Ga", "2b", 0, 0, 0.5], ["Ga", "2c", 0, 0.5, 0.25], ["Se", "8g", 0.2454, 0.2602, 0.8691]], "relaxed_in": "r²SCAN", "starting_structure": "a calculated one from the Alexandria database"}, "ground_state": {"method": "r²SCAN", "program": "dft", "energy_above_hull_meV_per_atom": 11, "magnetic_order": "antiferromagnetic"}, "notes_on_the_results": {"notes": ["It isn't an altermagnet, since a translation takes one spin's atoms to the other's, which makes the two spins' bands the same at every k-point. None of the orders that were searched is one.", "The remaining notes are on the crystal's structure and ground state.", "Another structure of this formula, one from the Materials Project in space group P-42m, lies 7 meV per atom below the crystal.", "Without a U, the gap in r²SCAN of a compound with moments on an open d shell can be several times too narrow."]}}